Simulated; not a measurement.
{"formula": "Mo3Si", "space_group": "Pm-3n", "property": "the elastic constants, and the bulk, shear and Young's moduli", "method": {"name": "small strains, starting from the crystal as relaxed in revPBE+D3", "program": "our DFT code", "run_in": "revPBE+D3", "as_run": ["Our DFT code strained the relaxed crystal, in revPBE+D3."], "in_general": "The cell is strained slightly along each independent direction, its atoms are relaxed, and the elastic constants are read from the stresses, in the ground state's own method and magnetic order. The moduli are Hill's means for a dense polycrystal at 0 K. They say how a perfect crystal gives at first, and nothing of when it yields or breaks. Our DFT code, VASP or ABINIT gives the forces and stresses, and our own scripts fit the constants to them. Outside our DFT code they also relax the atoms, and they correct VASP's stress for its cutoff."}, "notes": ["Our DFT code strained the relaxed crystal, in revPBE+D3."], "values": {"bulk_modulus_in_GPa": 277, "shear_modulus_in_GPa": 151, "Young's_modulus_in_GPa": 384}, "structure": {"cell": {"a": 4.829}, "sites": [["Mo", "6c", 0.25, 0, 0.5], ["Si", "2a", 0, 0, 0]], "relaxed_in": "revPBE+D3", "starting_structure": "a measured one from the Crystallography Open Database"}, "notes_on_the_results": {"notes": ["Elastic constants in GPa (atoms relaxed under strains of about 2%): C₁₁ = 537, C₁₂ = 147, C₄₄ = 128.", "A polycrystal, by Hill's mean: bulk modulus 277 GPa, shear modulus 151 GPa, Young's modulus 384 GPa, Poisson's ratio 0.27."]}, "run_times": {"this_calculation": ["Our DFT code, revPBE+D3 relaxation in a fixed cell for the elastic constants, 2 runs (8 atoms, 14×14×14 k-mesh, 4 steps): 21 s each on 16 vCPUs (AMD EPYC)."]}}